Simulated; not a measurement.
{"formula": "TlMnIn4S8", "space_group": "R3m", "property": "magnetic ground state among collinear orders", "method": {"name": "r²SCAN", "program": "dft", "known_error": "On metals of V to Ni other than oxides and halides in our tests, it told rightly whether a magnet has a net moment or is an antiferromagnet in 82 of 96, made strong magnets' net moments 14% too large on average, and gave moments to 13 of 22 that have no magnetic order. Its competing phases and elements may have used any of our builds. Put on one zero, their energies agreed within 0.13 meV per atom in nine of ten, but about one magnetic run in fifty ended in another state."}, "notes": ["The moments are spins alone, and a site's is that within a sphere whose radius is about 0.4 of its atom's shortest bond.", "A label such as S4 counts that element's sites, in the structure's order.", "The values with spin–orbit coupling rest on a further run, with no atom moved and the spins started along c. All the others leave it out.", "Plain r²SCAN's moments in the antiferromagnetic metals that we tested were about right where the measured ones are large, but 1 to 2 μB too high where those are about 2 μB or less. Plain r²SCAN also gives moments, small or large, to many metals that have no magnetic order.", "Without a U, r²SCAN can turn an insulating sulfide or selenide with moments into a metal, as r²SCAN did GaV₄S₈ in our tests, though most such metals had no gap in HSE06 either."], "caution": "Some of these results are doubtful; see the notes after them.", "values": {"magnetic_order": "antiferromagnetic", "kind_of_order_is_decided_in_this_method": true, "net_moment_μB_per_formula_unit": 0.0, "site_moments_μB": {"Tl": [0.05, -0.05], "Mn": [4.22, -4.22], "S4": [0.03, -0.03]}, "with_spin_orbit": {"sizes_of_spin_moments_μB": {"Mn": 4.23}}, "without_it_on_the_same_k_points": {"sizes_of_spin_moments_μB": {"Mn": 4.23}}, "list_of_orders": [{"order": "spins opposed in 2/3 of the Mn–Mn pairs at 7.68 Å", "energy_meV_per_magnetic_atom": -9.6}, {"order": "the ground state's order (spins opposed in all of the Mn–Mn pairs at 7.68 Å)", "energy_meV_per_magnetic_atom": -6.0}, {"order": "spins opposed in 1/3 of the Mn–Mn pairs at 7.68 Å", "energy_meV_per_magnetic_atom": -4.9}, {"order": "parallel spins", "energy_meV_per_magnetic_atom": 0}]}, "structure": {"cell": {"a": 7.833, "c": 18.63}, "sites": [["Tl", "3a", 0, 0, 0], ["Mn", "3a", 0, 0, 0.3912], ["In", "3a", 0, 0, 0.7703], ["In", "9b", 0.1623, 0.8377, 0.2241], ["S", "3a", 0, 0, 0.1471], ["S", "3a", 0, 0, 0.6334], ["S", "9b", 0.1542, 0.8458, 0.4781], ["S", "9b", 0.1906, 0.8094, 0.9739]], "relaxed_in": "r²SCAN", "starting_structure": "a calculated one from the Alexandria database"}, "ground_state": {"method": "r²SCAN", "program": "dft", "energy_above_hull_meV_per_atom": 71}, "notes_on_the_results": {"notes": ["By their coarse meshes of k-points, the list's energies can be several meV off.", "Spins are opposed in all of the Mn–Mn pairs at 7.68 Å and in none at 7.83 Å. The spins form alternating (001) layers, 6.2 Å apart. With its spins parallel, the net moment is 4.53 μB per formula unit, which counts the spin outside the spheres too.", "This is the lowest state found from six collinear starts. The list's distances and energies, per Mn, are from rougher runs with fewer k-points, on the structure relaxed from parallel spins. With the full k-points, and relaxed only where that promised a gain, this state lies 11.0 meV per Mn below parallel spins. Relaxing this order promised next to no gain, so its structure is the one to which the parallel start relaxed. The order that is lowest in the list ends 8.8 meV per Mn above this one."]}}